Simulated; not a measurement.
{"formula": "K2CdBr2F2", "space_group": "I4/mmm", "property": "orbital make-up of the electronic states", "method": {"name": "r²SCAN+rVV10, with Löwdin's projections of the states", "program": "our DFT code", "known_error": "In our tests on 61 crystals, our DFT code and VASP agreed within 0.05 eV on a centre and 1 point on a share nine times in ten, but another choice of orbitals often changes a share by 10 to 60% of itself, and typically moves a centre by 0.1 eV, or by 0.3 for an early metal's d and 0.7 for a metal's p."}, "notes": ["Our DFT code projects the states on free atoms' orbitals, made orthogonal by Löwdin's method, and our own script averages over energy, so counts and shares are approximate.", "A shell's centre is the mean energy of the middle 80% of its filled states, over all its element's atoms, and its marks are the means around their 10% and 90% points. Its count includes its share of the bonds, so a formally empty shell has one too.", "What a shell has below the lowest energy that is counted, as in the 2s bands of N, O and F, is left out, so its count can be short.", "In our tests against measurement (in arXiv:1505.05245 and arXiv:2007.11150), r²SCAN put the d states of Zn and Cd 1.6 to 3.2 eV too high.", "Energies are from the valence-band top, and states are counted down to −12 eV, or −17 for K 3p and Cd 4d. A shell may have gaps between its marks, so its centre is a mean and needn't be a level. Weight in a distant band can pull a mark far out, and the centre too.", "The shares of the highest filled and the lowest empty state are means over any states that are degenerate with them. Those within 0.3 eV can differ, since a flatter band nearby can outweigh that state.", "These states are calculated without spin–orbit coupling, which would split Br 4p.", "The remaining notes are on the crystal's structure and ground state.", "The gap of a halide in r²SCAN+rVV10 is typically 25 to 35% too narrow, by our tests."], "caution": "Some of these results are doubtful; see the notes after them.", "values": {"filled_shells": {"K 3p": {"electrons_per_atom": 6.0, "centre_eV": -11.42, "lower_mark_eV": -11.5, "upper_mark_eV": -11.3}, "Cd 4d": {"electrons_per_atom": 10.0, "centre_eV": -6.26, "lower_mark_eV": -6.7, "upper_mark_eV": -4.8}, "Br 4p": {"electrons_per_atom": 5.7, "centre_eV": -0.68, "lower_mark_eV": -1.8, "upper_mark_eV": -0.2}, "F 2p": {"electrons_per_atom": 5.8, "centre_eV": -2.71, "lower_mark_eV": -4.6, "upper_mark_eV": -1.7}}, "shares_within_0.3_eV_of_the_valence_band_top_percent": {"Br 4p": 88, "F 2p": 7, "Cd 4d": 3, "the rest": 2}, "shares_within_0.3_eV_of_the_conduction_band_bottom_percent": {"Br 4p": 13, "F 2p": 1, "the rest": 86}, "shares_of_the_highest_filled_state_percent": {"Br 4p": 98, "Cd 4d": 1, "the rest": 1}, "shares_of_the_lowest_empty_state_percent": {"Br 4p": 12, "the rest": 88}}, "structure": {"cell": {"a": 4.521, "c": 15.849}, "sites": [["K", "4e", 0, 0, 0.3815], ["Cd", "2a", 0, 0, 0], ["Br", "4e", 0, 0, 0.1686], ["F", "4c", 0, 0.5, 0]], "relaxed_in": "r²SCAN+rVV10", "starting_structure": "a calculated one from the Alexandria database"}, "ground_state": {"method": "r²SCAN+rVV10", "program": "our DFT code", "energy_above_hull_meV_per_atom": 0, "magnetic_order": "none"}, "notes_on_the_results": {"notes": ["The highest energy at which K 3p holds most of the states is −11.26 eV, and the next band begins 4.15 eV above that.", "The rest of the states lies in shells that aren't named, such as most elements' outer s, or in no orbital, as between the atoms. At the conduction-band bottom it is so large that the named shells are a poor description. Most metals' empty p shells aren't projected on, so their neighbours' counts and shares take in part of that weight."]}, "run_times": {"this_property": ["Our DFT code, r²SCAN+rVV10 single point with density of states (7 atoms, 6×6×6 k-mesh, 13×13×13 k-mesh for the density of states): 6 s on 16 vCPUs (AMD EPYC)."]}}